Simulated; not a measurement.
{"formula": "FeTeSe", "space_group": "Pmn2_1", "property": "plasma frequency and Fermi velocity", "method": {"name": "r²SCAN", "program": "The DFT code and BoltzTraP2 26.3.1", "known_error": "In our tests on 28 metals, its plasma frequencies missed the measured ones by 13% in the median and were mostly too high, most of all in the magnets Fe and FeSn, at 1.7 and 2.6 times the measured."}, "notes": ["BoltzTraP2 interpolated the bands from 416 irreducible k-points. The sums over the Fermi surface are at 300 K, without spin–orbit coupling. The plasma frequency is Drude's, unscreened. All electrons are taken to have one mean free path λ, which isn't calculated. Correlations that make electrons heavier are left out.", "These are the figures of the magnetic order that is given, and can change much with that order.", "The remaining notes are on the crystal's structure and ground state.", "Without a U, r²SCAN can turn an insulating sulfide or selenide with moments into a metal, as r²SCAN did GaV₄S₈ in our tests, though most such metals had no gap in HSE06 either.", "r²SCAN can give a metal moments that are too large, or that the real one lacks, and can choose the wrong order."], "structure": {"cell": {"a": 3.887, "b": 6.415, "c": 5.379}, "sites": [["Fe", "2a", 0, 0.2335, 0], ["Te", "2a", 0, 0.6256, 0.1841], ["Se", "2a", 0, 0.8793, 0.7942]], "relaxed_in": "r²SCAN", "starting_structure": "a calculated one from the Open Quantum Materials Database"}, "values": {"plasma_frequency_eV": 2.13, "rms_fermi_velocity_1e5_m_per_s": 3.74, "resistivity_times_mean_free_path_1e-16_ohm_m2": 45.1, "lowest_plasma_frequency_eV": 1.67, "highest_plasma_frequency_eV": 2.49, "resistivity_times_mean_free_path_along_best_axis_1e-16_ohm_m2": 34.8, "resistivity_times_mean_free_path_along_worst_axis_1e-16_ohm_m2": 64.4}, "ground_state": {"method": "r²SCAN", "program": "dft", "energy_above_hull_meV_per_atom": 111, "magnetic_order": "antiferromagnetic"}, "notes_on_the_results": {"notes": ["The plasma frequency is 2.49 eV along a, 2.17 along c and 1.67 along b, with a root mean square of 2.13. On their own k-mesh, these sums have 0.28 states per eV and atom at the Fermi level.", "The resistivity times λ is 34.8 × 10⁻¹⁶ Ω m² along a, 45.0 along c and 64.4 along b, with a harmonic mean of 45.1."]}, "run_times": {"this_property": ["r²SCAN single point with band energies, 3 runs (6 atoms, 672 k-points, spin-polarised): from 58 s (bands at 155 k-points) to 73 s (bands at 320 k-points) on 16 vCPUs (Intel Xeon), summing to 3.3 min.", "BoltzTraP2, band interpolation and Boltzmann transport, 2 runs (6 atoms, 6 bands): 3 s (155 irreducible k-points) and 4 s (416 irreducible k-points) on 4 vCPUs (AMD EPYC).", "Together these used 53 vCPU-minutes."]}}